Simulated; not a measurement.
{"formula": "Hf6InAl", "space_group": "P4/mmm", "property": "electric field gradients and quadrupole couplings", "method": {"name": "r²SCAN", "program": "dft", "known_error": "In our tests on 74 crystals, 83 quadrupole couplings of various elements lay typically 10% from the measured ones, and within 25% four times in five, though small ones can be far off."}, "notes": ["The gradients are for atoms at rest. Vzz is the tensor's principal value of largest size. A coupling is the size of eQVzz/h, for the isotope's tabulated quadrupole moment Q (Stone, IAEA, INDC(NDS)-0833, 2021). A site's number counts its element's sites in the structure's order.", "Spin–orbit coupling is left out, which can move the gradients at and beside Hf and In. In our tests it moved some heavy elements' by next to nothing, and Bi's in Bi₂Se₃ by over half."], "caution": "Some of these results are doubtful; see the notes after them.", "values": {"sites": {"Hf1": {"Vzz_1e21_V_per_m2": -15.8, "asymmetry": 0.0, "isotope": "177Hf", "quadrupole_coupling_size_MHz": 1284, "highest_NQR_line_MHz": 275}, "Hf2": {"Vzz_1e21_V_per_m2": -4.63, "asymmetry": 0.0, "isotope": "177Hf", "quadrupole_coupling_size_MHz": 377, "highest_NQR_line_MHz": 80.9}, "Hf3": {"Vzz_1e21_V_per_m2": -10.9, "asymmetry": 0.01, "isotope": "177Hf", "quadrupole_coupling_size_MHz": 884, "highest_NQR_line_MHz": 189}, "In": {"Vzz_1e21_V_per_m2": 1.37, "asymmetry": 0.0, "isotope": "115In", "quadrupole_coupling_size_MHz": 25.6, "highest_NQR_line_MHz": 4.26}, "Al": {"Vzz_1e21_V_per_m2": -0.26, "asymmetry": 0.0, "Vzz_axis": "along c", "isotope": "27Al", "quadrupole_coupling_size_MHz": 0.906, "highest_NQR_line_MHz": 0.272}}}, "structure": {"cell": {"a": 4.367, "c": 8.737}, "sites": [["Hf", "1a", 0, 0, 0], ["Hf", "1b", 0, 0, 0.5], ["Hf", "4i", 0, 0.5, 0.2567], ["In", "1c", 0.5, 0.5, 0], ["Al", "1d", 0.5, 0.5, 0.5]], "relaxed_in": "r²SCAN", "starting_structure": "a calculated one from the Alexandria database"}, "ground_state": {"method": "r²SCAN", "program": "dft", "energy_above_hull_meV_per_atom": 9, "magnetic_order": "none"}, "notes_on_the_results": {"notes": ["By Löwdin's projections, Al's p orbital along the axis of Vzz holds 0.85 electrons, and the two across it 0.84 each on average. These counts move charge from anions to cations, so they compare only between sites with like neighbours, and to about 0.03 electron. In our tests an imbalance of under 0.2 electron followed the gradient poorly.", "At Hf1, Hf2, Hf3 and In, a coarser mesh of k-points may change the gradient by up to a quarter, or by 0.04 × 10²¹ V/m² where it is small."]}, "run_times": {"this_property": ["r²SCAN single point with electric field gradients (8 atoms, 2,366 k-points): 18 s on 16 vCPUs (AMD EPYC).", "r²SCAN single point with electric field gradients (8 atoms, 1,152 k-points): 40 s on 4 vCPUs (AMD EPYC).", "r²SCAN single point (8 atoms, 512 k-points): 29 s on 4 vCPUs (AMD EPYC).", "Together these used 9.4 vCPU-minutes."]}}